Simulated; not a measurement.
{"formula": "La3Ni2IrZn3", "space_group": "P-62m", "property": "Bader charges", "method": {"name": "r²SCAN, with Bader's analysis of the density", "program": "our DFT code", "known_error": "In our tests on over 100 crystals, our DFT code's and VASP's mean charges of an element differed by 0.01 e in the median, and by about 0.3 e at most, in perchlorates, where our DFT code's match a calculation with all the electrons."}, "notes": ["A Bader charge is not an oxidation state: in a salt it's usually smaller, and in an alloy it also counts how the atoms share the space.", "Our own script averages the atoms' charges, and gives any maximum of the density on a bond between two like atoms of a non-metal or metalloid to those atoms.", "Electrons between the atoms, as in an electride, count as an atom's unless the density has a maximum there.", "The values leave out spin–orbit coupling."], "values": {"mean_charges_e": {"La": 1.29, "Ni": -1.04, "Ir": -1.43, "Zn": -0.12}, "mean_basin_volumes_Å3": {"La": 22.1, "Ni": 20.2, "Ir": 24.3, "Zn": 17.0}}, "structure": {"cell": {"a": 7.249, "c": 4.001}, "sites": [["La", "3f", 0.4169, 0, 0], ["Ni", "2d", "1/3", "2/3", 0.5], ["Ir", "1a", 0, 0, 0], ["Zn", "3g", 0.7668, 0, 0.5]], "relaxed_in": "r²SCAN", "starting_structure": "a calculated one from the Open Quantum Materials Database"}, "ground_state": {"method": "r²SCAN", "program": "our DFT code", "energy_above_hull_meV_per_atom": 65, "magnetic_order": "none"}, "run_times": {"this_property": ["Our DFT code, r²SCAN single point with Bader charges (9 atoms, 588 k-points): 38 s on 4 vCPUs (AMD EPYC)."]}}